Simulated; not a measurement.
{"formula": "In3GaN4", "space_group": "Cm", "property": "point defect", "of": {"defect": "interstitial N"}, "method": {"name": "HSE06 supercell at one k-point, with the atoms relaxed from where r²SCAN left them after a search in PBEsol, and corrected for its size, with r²SCAN's changes of energy in a larger supercell of 144 atoms", "program": "VASP 6.6.1, with our DFT code for the band gap and the permittivities, and pydefect 0.10.1 for the correction", "known_error": "This sort of defect wasn't checked systematically, but donors' levels deeper than 0.1 eV were 0.3 eV from measured ones on average, and anion vacancies' 0.5 eV; those tests had no larger supercell and no relaxation in the hybrid."}, "notes": ["Charges from +3 to −3 were calculated, in a supercell of 72 atoms whose images lie 10.3 Å apart. There, at one mean-value k-point, away from Γ, VASP relaxed 83 defect structures with PBEsol, and then, with r²SCAN, the best at each charge that the defect held. A relaxation stops, often at its first step in the second functional, once it is predicted to gain under 4 meV more in the first or 8 meV in the second, and that gain is counted. One that runs out of steps may have up to 50 meV left. The size correction (after Kumagai and Oba) uses a static permittivity of 11.9 to 13.2 by axis, from our DFT code's perturbation theory with r²SCAN. That functional gives this crystal a direct gap of only 0.33 eV, so the permittivity is a rough one, from a coarse k-mesh that avoids the points of high symmetry.", "Each charge's spin was chosen in PBEsol, at a k-point that splits degenerate levels, so a higher one may be the true one. Only its likeliest places were calculated, so a lower one may have been missed. Only the nearest neighbours are listed, so longer bonds may be left out."], "caution": "Some of these results are doubtful; see the notes after them.", "values": {"host_band_gap_eV": 1.02, "stable_charges": null, "transition_levels": [{"charges": "+2/+1", "above_valence_band_eV": null, "below_conduction_band_eV": null}, {"charges": "+1/0", "above_valence_band_eV": null, "below_conduction_band_eV": null}]}, "structure": {"cell": {"a": 12.681, "b": 3.449, "c": 5.992, "beta": 117.93}, "sites": [["In", "2a", 0, 0, 0], ["In", "2a", 0.2441, 0, 0.9068], ["In", "2a", 0.4888, 0, 0.4893], ["Ga", "2a", 0.7457, 0, 0.4176], ["N", "2a", 0.1947, 0, 0.2137], ["N", "2a", 0.4337, 0, 0.0975], ["N", "2a", 0.6827, 0, 0.6624], ["N", "2a", 0.9213, 0, 0.5933]], "relaxed_in": "r²SCAN", "starting_structure": "an ordered model of a disordered alloy, made by putting other elements into a structure from the Materials Project or the Crystallography Open Database and relaxing it with the learned potential PET-OMat"}, "ground_state": {"method": "r²SCAN", "program": "our DFT code", "energy_above_hull_meV_per_atom": 47, "magnetic_order": "none"}, "notes_on_the_results": {"notes": ["VASP then relaxed the perfect cell and seven of the defect's structures in HSE06, on the same lattice. The perfect cell's atoms moved by up to 0.01 Å, which gained 0.01 eV, and the defect's structures were given the same moves beforehand. The valence-band top is the perfect cell's highest level, moved by r²SCAN's step from its k-point to the true top. The gap of 1.02 eV is HSE06's by our DFT code on r²SCAN's structure, plus the 0.01 eV by which relaxing widened it at the cell's k-point.", "With r²SCAN, VASP also relaxed the states that are stable or nearly so in a larger supercell, of 144 atoms whose images lie 13.2 Å apart, and corrected them likewise. That changed their energies by −0.16 eV at +2, −0.09 eV at +1 and −0.08 eV at 0. HSE06 wasn't run in that cell, and its energies at those charges are given the same changes.", "As the Fermi level rises through the gap, the defect's charge seems to go from +2 to +1, then 0. (+2/+1) isn't settled: at a charge of +1, a further electron may well be held like the one before it, but this method can't show by how much. (+1/0) isn't settled: at a charge of +1, a further electron may well be held like the one before it, but this method can't show by how much. It isn't known whether the defect can turn negative.", "Counting from the valence-band top, the study from r²SCAN's energies, in HSE06's gap of 1.01 eV on r²SCAN's structure, has (+2/+1) not settled; (+1/0) not settled. Not all of that study's levels are settled.", "At a charge of +2, with one unpaired electron and 78% of the atoms' spin on two N, it has 1 N at 1.19 Å.", "At a charge of +3 it can rearrange, but the best such structure that was found misses being stable by 0.78 eV where it comes nearest: it has 2 N at 1.31 Å, and one N atom has moved 1.1 Å towards it.", "The defect's own relaxation in HSE06 gained 0.07 eV at +3, 0.05 eV at +2, 0.06 eV at +1, 0.02 eV at 0, 0.02 eV at −1, 0.02 eV at −2 and 0.02 eV at −3.", "Not every starting structure settled in the search for a distortion that traps an electron at a charge of +1, so a lower state at a charge of 0 may have been missed.", "These further numbers aren't settled. By HSE06's own states, at +3, +2, +1, 0, −1, −2 and −3, (+1/0) lies 0.07 eV inside the conduction band, and (+2/+1) lies 0.08 eV inside the conduction band.", "The remaining notes are on the crystal's structure and ground state.", "Another structure of this formula, one from the Materials Project in space group P6_3mc, lies 26 meV per atom below the crystal.", "In r²SCAN, a gap as narrow as this crystal's is often half the real one, or less."]}, "run_times": {"this_property": ["Our DFT code, r²SCAN single point (8 atoms, 80 k-points): 6 s on 4 vCPUs (Intel Xeon 6975P-C).", "Our DFT code, HSE06 single point with band energies (8 atoms, 135 k-points, bands at 1 k-point): 65 s on 16 vCPUs (AMD EPYC).", "Our DFT code, r²SCAN single point with band energies (8 atoms, 225 k-points, bands at 4 k-points): 16 s on 4 vCPUs (Intel Xeon).", "Our DFT code, r²SCAN DFPT permittivity and Born charges with their ground state (8 atoms, 80 k-points): 64 s on 16 vCPUs (AMD EPYC).", "Our DFT code, r²SCAN DFPT Γ-point phonons with their ground state (8 atoms, 80 k-points): 5.4 min on 16 vCPUs (AMD EPYC).", "pydefect, finite-size charge corrections, 100 runs: 2 to 3 s each on 4 vCPUs, summing to 3.7 min.", "Its runs, timed or not, include those on the perfect crystal, and the semilocal search for the defect's structures."]}}